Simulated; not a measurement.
{"title": "On δ-ZnCl₂(100), one Zn atom takes 1 I in exchange for the surface's halide", "sort": "ligand exchange", "process": "A model of a step in thermal atomic layer etching. Materials and reagents are varied systematically, so this pair needn't be a known or workable etch.", "surface": "δ-ZnCl₂(100). The reacting atom is one of the top Zn atoms, chosen for its low coordination. It starts with 4 Cl as neighbours, of which no Cl is terminal.", "notation": "Each energy is that of its equation's right side less the left, so it's negative where energy is released. What isn't in square brackets is a gas.", "series": [{"series": "On chlorides, heavier halides and chlorinated surfaces, a metal atom takes 1 I in exchange for the surface's halide", "what_changes": "the surface", "here": "δ-ZnCl₂(100)"}, {"series": "On δ-ZnCl₂(100), one Zn atom takes 1 of an anionic ligand in exchange for the surface's halide", "what_changes": "the ligand", "here": "I"}, {"series": "On δ-ZnCl₂(100), one Zn atom takes one I after another", "what_changes": "their number", "here": 1}], "method": {"slab": "The slab was cut from the crystal, at r²SCAN+rVV10's lattice, as a stoichiometric and nonpolar one whose ending the learned potential PET-MAD chose. Both its sides were relaxed in r²SCAN+rVV10 before its lowest atoms were held. For this record DFT relaxed all but the 25 held atoms of the slab's 72 (Zn₂₄Cl₄₈), in a periodic cell of 14.26 by 14.26 Å at 64° (1.82 nm²) that is 30 Å high.", "dft": "Plane-wave PAW DFT in our DFT code, with a cutoff of 570 eV (around which the plane waves fade out), the Γ point alone, Gaussian smearing of 0.02 eV and a dipole correction. Each gas is one molecule in a box, at the same cutoff. Structures were converged on r²SCAN+rVV10's own forces, to 0.03 eV/Å unless a doubt says otherwise, by our optimiser, in which a learned potential only chooses the next point. Each energy is then a single point with a search for lower electronic states, magnetic ones included. The values in HSE06-D3(BJ), rev-vdW-DF2, RPBE and ωB97M-V are such single points on r²SCAN+rVV10's structures, and not those methods' own minima or saddles. RPBE has no dispersion term, so can put a state that dispersion binds, as it does a large adsorbed molecule, far too high.", "search": "Each changed surface was searched with the potential PET-MAD-S 1.6, learned from r²SCAN without spin, with D3(BJ) added, in 144 to 960 relaxations from random starts, short hot dynamics, ligands placed anew and hops of anions. Only forms in which every ligand is whole and bonded to the reacting atom, and no other metal atom has moved by over 1.6 Å, were counted. Those counts include a deeper search, from new starts and with more moves of anions, for the surface without its Zn atom and 2 Cl. The vacancy was also searched without the limit on moves. Molecules' shapes and spins were searched with the learned potential OrbMol-v2. DFT relaxed the lowest one or few of each, and its own lowest is given. A lower form may exist.", "crystal": "The bulk crystal is ZnCl₂ in the space group Pna2_1, relaxed in r²SCAN+rVV10, with a 4×3×4 mesh of k-points."}, "known_errors": ["This sort missed our check against the temperatures at which chlorosilanes and TiCl₄ begin to etch fluoride powders, which tests only an order. Over 17 cases, the energy of an atom's whole removal from one flat face in r²SCAN+rVV10 put 28 of 38 like pairs (74%) in the measured order, where the mark was 75% and chance gives 50%. Those cases rest on seven slabs, and no other ligand or sort of surface was tested.", "A search with twice the effort and another seed led DFT to a form of one of the changed surfaces over 0.1 eV lower in 11 of 46 repeated cases (by up to 1.33 eV). Those repeats were made without any deeper search. On halides, slabs with 1.5 to 2.1 times the atoms changed 12 cases' energies by 0.076 eV on average (2.1% of their mean size), and by at most 0.22. VASP, on the same structures and where it found the same total moments, changed 26 cases' energies by 0.035 eV on average (1.3% of their mean size), and by at most 0.18. A finer k-mesh changed 24 cases' energies by 0.007 eV on average (0.2% of their mean size), and by at most 0.08.", "With two or more ligands on the atom, one search alone can miss a far lower form. ", "Molecules and crystals passed our check of the changes between like cases, against measured or tabulated enthalpies, which include the vibrations that these energies lack. r²SCAN+rVV10's mean errors, with their shares of the enthalpies' mean size, were 0.17 eV (5%) for 19 sublimations of halides, 0.10 eV (9%) for 13 gaseous dimers and adducts, 0.31 eV (33%) for 9 gas reactions that each exchange two to four F for Cl (half of it from InF₃ alone) and 0.33 eV (35%) for 4 reactions that form gaseous acetylacetonates. In the first two groups its values mostly lie above the enthalpies. On r²SCAN+rVV10's structures the four shares were 4, 8, 50 and 52% in HSE06-D3(BJ); 11, 10, 39 and 46% in rev-vdW-DF2; 43, 42, 41 and 53% in RPBE; 4, 5, 35 and 24% in ωB97M-V.", "Energies are electronic ones, extrapolated to no smearing, with no zero-point, thermal or entropy terms and no spin–orbit coupling. They hold for this slab and coverage, and the slab's size wasn't varied for this case.", "These are differences between minima. No barrier was calculated, nor any decomposition of the ligands, and each gas is the one written molecule, though some would condense or form larger ones."], "values": [{"quantity": "energy to take up the last ligand from its acid", "definition": "[the starting surface] + HI → [the surface with 1 I on its Zn atom and 1 Cl fewer] + HCl", "eV": {"r²SCAN+rVV10": -0.25, "HSE06-D3(BJ)": -0.36, "rev-vdW-DF2": -0.25, "RPBE": -0.17, "ωB97M-V": -0.26}, "agreement": "The 4 methods with dispersion agree on the sign, and span 0.11 eV, or 44% of r²SCAN+rVV10's value. RPBE, without dispersion, has the same sign as r²SCAN+rVV10."}, {"quantity": "energy for the atom to leave with its ligands", "definition": "[the surface with 1 I on its Zn atom and 1 Cl fewer] → [the surface without its Zn atom and 2 Cl] + ZnClI", "eV": {"r²SCAN+rVV10": 2.58, "HSE06-D3(BJ)": 2.69, "rev-vdW-DF2": 2.23, "RPBE": 1.08, "ωB97M-V": 2.51}, "agreement": "The 4 methods with dispersion agree on the sign, and span 0.46 eV, or 18% of r²SCAN+rVV10's value. RPBE, without dispersion, has the same sign as r²SCAN+rVV10."}, {"quantity": "energy for the atom to leave as its plain halide", "definition": "[the starting surface] → [the surface without its Zn atom and 2 Cl] + ZnCl₂", "eV": {"r²SCAN+rVV10": 2.59, "HSE06-D3(BJ)": 2.62, "rev-vdW-DF2": 2.22, "RPBE": 1.17, "ωB97M-V": 2.52}, "agreement": "The 4 methods with dispersion agree on the sign, and span 0.40 eV, or 15% of r²SCAN+rVV10's value. RPBE, without dispersion, has the same sign as r²SCAN+rVV10."}, {"quantity": "energy of the whole removal from this site", "definition": "[the starting surface] + HI → [the surface without its Zn atom and 2 Cl] + ZnClI + HCl", "eV": {"r²SCAN+rVV10": 2.32, "HSE06-D3(BJ)": 2.32, "rev-vdW-DF2": 1.97, "RPBE": 0.91, "ωB97M-V": 2.26}, "agreement": "The 4 methods with dispersion agree on the sign, and span 0.35 eV, or 15% of r²SCAN+rVV10's value. RPBE, without dispersion, has the same sign as r²SCAN+rVV10."}, {"quantity": "energy of the vacancy's healing", "definition": "[the surface without its Zn atom and 2 Cl] → [the surface without its Zn atom and 2 Cl, with its other metal atoms free to change sites]", "eV": {"r²SCAN+rVV10": -0.78, "HSE06-D3(BJ)": -0.8, "rev-vdW-DF2": -0.72, "RPBE": -0.49, "ωB97M-V": -0.75}, "agreement": "The 4 methods with dispersion agree on the sign, and span 0.08 eV, or 10% of r²SCAN+rVV10's value. RPBE, without dispersion, has the same sign as r²SCAN+rVV10."}, {"quantity": "energy of the whole removal from the bulk crystal", "definition": "[one Zn atom's share of the bulk crystal] + HI → ZnClI + HCl", "eV": {"r²SCAN+rVV10": 1.35, "HSE06-D3(BJ)": 1.32, "rev-vdW-DF2": 1.06, "RPBE": 0.18, "ωB97M-V": 1.3}, "agreement": "The 4 methods with dispersion agree on the sign, and span 0.29 eV, or 21% of r²SCAN+rVV10's value. RPBE, without dispersion, has the same sign as r²SCAN+rVV10."}], "notes": ["The energies of leaving and removal are to the vacancy at the atom's own site. Adding the energy of healing gives them once its neighbours have moved."], "states": {"about": "All of these are r²SCAN+rVV10's, unless a key names another method. An atom's number is its place in the cell, and a bonded neighbour is any atom within about 1.3 times the sum of the covalent radii. A slab's gap and edges are those of the whole thin slab at its k-points, surface states and underside included, so they aren't the material's own. Where a molecule has no bound empty level, its LUMO is a state of its box. The dipole is the whole cell's, and is positive where its positive end is on top. Numbers differ from state to state. Positions are those of the reacting atom, its ligands and their bonded neighbours, or of the atoms around a vacancy, with the vacuum along +z.", "each": [{"state": "the starting surface", "formula": "Zn₂₄Cl₄₈", "bonded_neighbours_Å": {"Zn21": "Cl45 2.27, Cl48 2.27, Cl63 2.29, Cl62 2.31"}, "bonds_that_tie_it_to_the_surface_Å": {"Zn21": [2.27, 2.27, 2.29, 2.31]}, "bader_charges_e": {"Zn21": 1.19}, "gap_eV": {"r²SCAN+rVV10": 3.82, "HSE06-D3(BJ)": 4.74}, "band_edges_from_the_vacuum_eV": {"r²SCAN+rVV10": {"highest_filled": -7.2, "lowest_empty": -3.38}, "HSE06-D3(BJ)": {"highest_filled": -7.83, "lowest_empty": -3.09}}, "dipole_e_Å": 0.49, "positions_Å": "Zn21 11.65 11.70 14.50; Cl45 13.78 12.43 14.23; Cl48 10.77 11.55 12.42; Cl62 10.35 13.33 15.52; Cl63 11.75 9.76 15.71"}, {"state": "the surface with 1 I on its Zn atom and 1 Cl fewer", "formula": "Zn₂₄ICl₄₇", "other_starts_relaxed_by_dft_lie_higher_by_eV": [0.18, 0.42], "bonded_neighbours_Å": {"Zn21": "Cl45 2.27, Cl48 2.28, Cl62 2.31, I72 2.59"}, "bonds_that_tie_it_to_the_surface_Å": {"Zn21": [2.27, 2.28, 2.31]}, "ligands'_bonds_to_metal_atoms_Å": ["I: I72–Zn11 2.59, I72–Zn21 2.59"], "rise_from_its_starting_place_Å": 0.08, "bader_charges_e": {"Zn21": 1.09, "I72": -0.37}, "gap_eV": {"r²SCAN+rVV10": 3.84, "HSE06-D3(BJ)": 4.76}, "band_edges_from_the_vacuum_eV": {"r²SCAN+rVV10": {"highest_filled": -7.13, "lowest_empty": -3.29}, "HSE06-D3(BJ)": {"highest_filled": -7.77, "lowest_empty": -3.01}}, "dipole_e_Å": 0.56, "positions_Å": "Zn11 12.54 7.92 14.51; Zn21 11.64 11.81 14.59; Cl45 13.78 12.48 14.23; Cl48 10.77 11.62 12.49; Cl62 10.35 13.45 15.58; I72 11.70 9.74 16.15"}, {"state": "HI", "formula": "HI", "bonded_neighbours_Å": {"H1": "I2 1.61"}, "bader_charges_e": {"H1": -0.06, "I2": 0.06}}, {"state": "HCl", "formula": "HCl", "bonded_neighbours_Å": {"H1": "Cl2 1.28"}, "bader_charges_e": {"H1": 0.29, "Cl2": -0.29}}, {"state": "the surface without its Zn atom and 2 Cl", "formula": "Zn₂₃Cl₄₆", "other_starts_relaxed_by_dft_lie_higher_by_eV": [0.04, 0.05, 0.1, 0.15, 0.31], "bonded_neighbours_Å": {"Cl47": "Zn15 2.44, Zn20 2.44, Zn19 2.46", "Cl44": "Zn15 2.26, Zn16 2.30", "Zn15": "Cl40 2.25, Cl41 2.26, Cl44 2.26, Cl47 2.44", "Zn19": "Cl57 2.24, Cl51 2.25, Cl55 2.25, Cl47 2.46", "Zn16": "Cl39 2.25, Cl60 2.26, Cl44 2.30, Cl59 2.32", "Zn11": "Cl38 2.26, Cl45 2.29, Cl58 2.29, Cl35 2.30", "Cl60": "Zn16 2.26, Zn9 2.28", "Zn9": "Cl33 2.26, Cl60 2.28, Cl42 2.30, Cl56 2.31"}, "gap_eV": {"r²SCAN+rVV10": 3.77, "HSE06-D3(BJ)": 4.7}, "dipole_e_Å": 0.41, "positions_Å": "Zn9 18.07 11.44 13.93; Zn11 4.97 19.63 13.51; Zn15 12.40 14.30 13.36; Zn16 15.79 14.43 14.36; Zn19 8.75 14.84 13.84; Cl44 13.97 13.02 14.37; Cl47 10.38 13.01 13.81; Cl60 17.35 13.09 15.32"}, {"state": "ZnClI", "formula": "ZnICl", "bonded_neighbours_Å": {"Zn1": "Cl2 2.07, I3 2.37"}, "bader_charges_e": {"Zn1": 0.91, "Cl2": -0.56, "I3": -0.36}, "homo_lumo_gap_eV": {"r²SCAN+rVV10": 4.99, "HSE06-D3(BJ)": 5.64}, "positions_Å": "Zn1 8.09 8.12 7.98; Cl2 9.29 9.77 7.66; I3 6.72 6.23 8.34"}, {"state": "ZnCl₂", "formula": "ZnCl₂", "bonded_neighbours_Å": {"Zn1": "Cl3 2.05, Cl2 2.05"}, "bader_charges_e": {"Zn1": 1.09, "Cl3": -0.55}}, {"state": "the surface without its Zn atom and 2 Cl, with its other metal atoms free to change sites", "formula": "Zn₂₃Cl₄₆", "other_starts_relaxed_by_dft_lie_higher_by_eV": [0.44, 0.49], "bonded_neighbours_Å": {"Zn15": "Cl60 2.26, Cl59 2.27, Cl39 2.27, Cl40 2.28", "Cl60": "Zn20 2.25, Zn15 2.26", "Cl59": "Zn15 2.27, Zn19 2.27", "Zn20": "Cl60 2.25, Cl47 2.27, Cl49 2.27, Cl46 2.28", "Zn11": "Cl43 2.25, Cl45 2.27, Cl52 2.28, Cl56 2.31", "Cl45": "Zn10 2.27, Zn11 2.27", "Zn14": "Cl48 2.27, Cl38 2.28, Cl61 2.30, Cl58 2.31", "Zn10": "Cl51 2.25, Cl32 2.26, Cl45 2.27, Cl33 2.27"}, "gap_eV": {"r²SCAN+rVV10": 3.81, "HSE06-D3(BJ)": 4.74}, "dipole_e_Å": 0.57}]}, "run_times": ["r²SCAN+rVV10 relaxation in our DFT code, with the learned potential PET-MAD choosing the steps, 14 runs (69 to 72 atoms): 26 to 89 s each on 16 vCPUs (AMD EPYC, Intel Xeon).", "r²SCAN+rVV10 single point in our DFT code, with a search for lower electronic states, 14 runs (69 to 72 atoms): 45 to 152 s each on 16 vCPUs (AMD EPYC, AMD EPYC 9755, Intel Xeon, Intel Xeon 6975P-C).", "search for low forms with the learned potential PET-MAD and D3(BJ), 5 runs (69 to 72 atoms): 689 to 3,080 s each on 16 vCPUs (AMD EPYC, Intel Xeon).", "search for low forms with the learned potential PET-MAD and D3(BJ) (72 atoms): 1,075 s on 32 vCPUs (AMD EPYC).", "rev-vdW-DF2 single point in our DFT code, with a search for lower electronic states, 4 runs (69 to 72 atoms): 39 to 77 s each on 16 vCPUs (AMD EPYC, Intel Xeon).", "RPBE single point in our DFT code, with a search for lower electronic states, 4 runs (69 to 72 atoms): 20 to 59 s each on 16 vCPUs (AMD EPYC, Intel Xeon).", "HSE06-D3(BJ) single point in our DFT code, with a search for lower electronic states (72 atoms): 16 s on one H100.", "ωB97M-V single point in our DFT code, with a search for lower electronic states, 2 runs (69 to 72 atoms): 34 to 36 s each on one H200.", "HSE06-D3(BJ) single point in our DFT code, with a search for lower electronic states, 2 runs (69 to 72 atoms): 200 to 264 s each on 16 vCPUs (AMD EPYC).", "ωB97M-V single point in our DFT code, with a search for lower electronic states, 2 runs (69 to 72 atoms): 724 to 1,309 s each on 16 vCPUs (AMD EPYC, Intel Xeon).", "search for a molecule's low forms with the learned potential OrbMol-v2, 4 runs (2 to 3 atoms): 9 to 17 s each on 8 vCPUs (AMD EPYC).", "r²SCAN+rVV10 relaxation of a molecule in our DFT code, with the learned potential OrbMol-v2 choosing the steps, 4 runs (2 to 3 atoms): 12 to 26 s each on 16 vCPUs (AMD EPYC, Intel Xeon).", "r²SCAN+rVV10 single point of a molecule in our DFT code, with a search for lower electronic states, 4 runs (2 to 3 atoms): 37 to 64 s each on 8 vCPUs (AMD EPYC, AMD EPYC 9755).", "rev-vdW-DF2 single point of a molecule in our DFT code, with a search for lower electronic states, 4 runs (2 to 3 atoms): 21 to 64 s each on 8 vCPUs (AMD EPYC, Intel Xeon).", "RPBE single point of a molecule in our DFT code, with a search for lower electronic states, 4 runs (2 to 3 atoms): 9 to 27 s each on 8 vCPUs (AMD EPYC, AMD EPYC 9755).", "HSE06-D3(BJ) single point of a molecule in our DFT code, with a search for lower electronic states, 4 runs (2 to 3 atoms): 17 to 47 s each on 8 vCPUs (AMD EPYC, AMD EPYC 9755).", "ωB97M-V single point of a molecule in our DFT code, with a search for lower electronic states, 4 runs (2 to 3 atoms): 60 to 129 s each on 8 vCPUs (AMD EPYC, AMD EPYC 9755).", "HSE06-D3(BJ) single point in our DFT code, with a search for lower electronic states (69 atoms): 14 s on one H200.", "r²SCAN+rVV10 single point of the bulk crystal in our DFT code, with a search for lower electronic states (12 atoms): 8 s on 16 vCPUs (AMD EPYC).", "rev-vdW-DF2 single point of the bulk crystal in our DFT code, with a search for lower electronic states (12 atoms): 7 s on 16 vCPUs (AMD EPYC).", "RPBE single point of the bulk crystal in our DFT code, with a search for lower electronic states (12 atoms): 6 s on 16 vCPUs (AMD EPYC).", "HSE06-D3(BJ) single point of the bulk crystal in our DFT code, with a search for lower electronic states (12 atoms): 15 s on one H200.", "ωB97M-V single point of the bulk crystal in our DFT code, with a search for lower electronic states (12 atoms): 20 s on one H200."]}